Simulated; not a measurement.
{"formula": "Na4ThMo4O16", "space_group": "I4_1/a", "property": "orbital make-up of the electronic states", "method": {"name": "r²SCAN, with Löwdin's projections of the states", "program": "our DFT code", "known_error": "In our tests on 61 crystals, our DFT code and VASP agreed within 0.05 eV on a centre and 1 point on a share nine times in ten, but another choice of orbitals often changes a share by 10 to 60% of itself, and typically moves a centre by 0.1 eV, or by 0.3 for an early metal's d and 0.7 for a metal's p."}, "notes": ["Our DFT code projects the states on free atoms' orbitals, made orthogonal by Löwdin's method, and our own script averages over energy, so counts and shares are approximate.", "A shell's centre is the mean energy of the middle 80% of its filled states, over all its element's atoms, and its marks are the means around their 10% and 90% points. Its count includes its share of the bonds, so a formally empty shell has one too.", "What a shell has below the lowest energy that is counted, as in the 2s bands of N, O and F, is left out, so its count can be short.", "Energies are from the valence-band top, and states are counted down to −12 eV. A shell may have gaps between its marks, so its centre is a mean and needn't be a level. Weight in a distant band can pull a mark far out, and the centre too.", "The shares of the highest filled and the lowest empty state are means over any states that are degenerate with them. Those within 0.3 eV can differ, since a flatter band nearby can outweigh that state.", "In reality the 5f states of Th are much changed by spin–orbit coupling and by correlation, which are left out, so their figures are only a rough guide.", "The rest of the states lies in shells that aren't named, such as most elements' outer s, or in no orbital, as between the atoms. Most metals' empty p shells aren't projected on, so their neighbours' counts and shares take in part of that weight.", "The d shell of Th is wide enough to take in part of the neighbours' states, so its weight in the filled states can be too high.", "The f shell of Th is empty in the free atom, so its count is mixed in from other states, and its weight in the filled states depends much on the projection.", "r²SCAN puts the empty f levels of Th too low, so their share of the lowest empty states can be too high.", "These states are calculated without spin–orbit coupling, which would split Th 5f and Th 6d.", "The remaining notes are on the crystal's structure and ground state.", "In a wide-gap oxide of Ti, V, Nb, Ta, Mo or W, the gap in r²SCAN is typically 0 to 15% below the measured edge of absorption, by our tests."], "values": {"filled_shells": {"Th 6d": {"electrons_per_atom": 1.3, "centre_eV": -3.03, "lower_mark_eV": -4.2, "upper_mark_eV": -1.0}, "Th 5f": {"electrons_per_atom": 0.6, "centre_eV": -1.83, "lower_mark_eV": -3.5, "upper_mark_eV": -0.5}, "Mo 4d": {"electrons_per_atom": 3.4, "centre_eV": -3.4, "lower_mark_eV": -4.1, "upper_mark_eV": -2.5}, "O 2p": {"electrons_per_atom": 4.8, "centre_eV": -1.7, "lower_mark_eV": -3.7, "upper_mark_eV": -0.3}}, "shares_within_0.3_eV_of_the_valence_band_top_percent": {"O 2p": 97, "the rest": 2}, "shares_within_0.3_eV_of_the_conduction_band_bottom_percent": {"Mo 4d": 55, "O 2p": 31, "Th 5f": 5, "Th 6d": 3, "the rest": 7}, "shares_of_the_highest_filled_state_percent": {"O 2p": 98, "the rest": 2}, "shares_of_the_lowest_empty_state_percent": {"Mo 4d": 55, "O 2p": 26, "Th 6d": 5, "Th 5f": 3, "the rest": 11}}, "structure": {"origin_choice": 2, "cell": {"a": 11.435, "c": 11.807}, "sites": [["Na", "16f", 0.1198, 0.0316, 0.3438], ["Th", "4a", 0, 0.25, 0.125], ["Mo", "16f", 0.0917, 0.0689, 0.8669], ["O", "16f", 0.0399, 0.4088, 0.7975], ["O", "16f", 0.0605, 0.3637, 0.2873], ["O", "16f", 0.0887, 0.4288, 0.06], ["O", "16f", 0.1781, 0.4561, 0.4805]], "relaxed_in": "r²SCAN", "starting_structure": "a calculated one from the Materials Project"}, "ground_state": {"method": "r²SCAN", "program": "our DFT code", "energy_above_hull_meV_per_atom": 0, "magnetic_order": "none"}, "run_times": {"this_property": ["Our DFT code, r²SCAN single point with density of states (50 atoms, 3×3×3 k-mesh, 7×7×7 k-mesh for the density of states): 1.7 min on 16 vCPUs (AMD EPYC)."]}}